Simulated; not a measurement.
{"formula": "CoTh4Se2S", "space_group": "P2/m", "property": "relaxed structure and formation energy", "method": {"name": "r²SCAN+rVV10", "program": "our DFT code"}, "notes": ["A learned potential took the relaxation's first steps, and DFT finished it. No distortion of lower symmetry was looked for, except any that an order of spins or orbitals brings, so the crystal may be unstable against one.", "The values with spin–orbit coupling rest on a further run, with no atom moved. All the others leave it out. In our tests on ThN and ThTe, the coupling raised the formation energy by 0.01 eV per atom in our DFT code, but by 0.06 and 0.03 in VASP.", "The hull is built from a list of measured and predicted phases of these elements, in the same method. Most of those were relaxed by a learned potential and then loosely by DFT, which in a few left the potential's cell as it was.", "In our tests the cohesive energies of 22 transition metals missed by 0.4 eV per atom on average, and a compound carries its elements' errors in proportion.", "In our tests the cohesive energies of Th to Cm missed by up to 1 eV per atom.", "The states at the Fermi level are averaged over about 0.1 eV.", "A label such as Th1 counts that element's sites, in the structure's order.", "Our list of phases has no other structure of this formula, so none was compared.", "Thorium has no stable isotope, so this crystal is radioactive."], "structure": {"cell": {"a": 7.204, "b": 3.991, "c": 7.395, "beta": 108.92}, "sites": [["Co", "1a", 0, 0, 0], ["Th", "2m", 0.251, 0, 0.7707], ["Th", "2n", 0.2206, 0.5, 0.2143], ["Se", "1f", 0, 0.5, 0.5], ["Se", "1g", 0.5, 0, 0.5], ["S", "1e", 0.5, 0.5, 0]], "relaxed_in": "r²SCAN+rVV10", "before_relaxation": {"source": "a calculated one from the Alexandria database", "space_group": "P2/m", "cell": {"a": 7.209, "b": 4.007, "c": 7.402, "beta": 108.8}, "sites": [["Co", "1a", 0, 0, 0], ["Th", "2m", 0.2526, 0, 0.7692], ["Th", "2n", 0.224, 0.5, 0.2167], ["Se", "1f", 0, 0.5, 0.5], ["Se", "1g", 0.5, 0, 0.5], ["S", "1e", 0.5, 0.5, 0]]}}, "values": {"formation_energy_eV_per_atom": -1.47, "energy_above_hull_meV_per_atom": 9, "cohesive_energy_eV_per_atom": 6.33, "band_gap_eV": 0.0, "states_at_fermi_level_per_eV_per_atom": 0.61, "unenhanced_sommerfeld_coefficient_mJ_per_K2_per_mol_of_atoms": 1.43, "density_g_per_cm3": 9.72, "volume_Å3_per_atom": 25.14, "magnetic_order": "none", "formation_energy_with_spin_orbit_eV_per_atom": -1.469, "band_gap_with_spin_orbit_eV": 0.0, "states_at_fermi_level_with_spin_orbit_per_eV_per_atom": 0.61, "dimensions_of_bonding": 3, "is_polar": false, "nearest_neighbours_Å": {"Co–Th": 2.72, "Th–S": 2.85, "Th–Se": 2.99}, "neighbours": {"Co": "6 Th (4 at 2.72 and 2 at 2.85 Å) [octahedron, angles 86 to 94°]", "Th1": "2 S at 2.85 Å, 1 Co at 2.85 Å, 3 Se (2 at 2.99 and 1 at 3.09 Å) and 7 Th at 3.91 to 4.06 Å", "Th2": "2 Co at 2.72 Å, 1 S at 2.94 Å, 3 Se (1 at 3.03 and 2 at 3.12 Å) and 7 Th at 3.69 to 3.99 Å", "Se1": "6 Th (4 at 2.99 and 2 at 3.03 Å)", "Se2": "6 Th (2 at 3.09 and 4 at 3.12 Å)", "S": "6 Th (4 at 2.85 and 2 at 2.94 Å)"}, "shortest_distances_of_other_pairs_Å": {"Co–Co": 3.99}, "lowest_mixture_of_other_formulas": [{"formula": "CoTh3Se2", "space_group": "C2/m", "share_of_atoms": 0.75, "formation_energy_eV_per_atom": -1.279, "structure_is_from": "Alexandria"}, {"formula": "ThS", "space_group": "Fm-3m", "share_of_atoms": 0.25, "formation_energy_eV_per_atom": -2.076, "structure_is_from": "the Materials Project"}], "energy_above_that_mixture_meV_per_atom": 9}, "notes_on_the_results": {"notes": ["Through its 3 Se and 2 S, Th1 shares edges with 8 Th, and corners with 9 Th (Th–S/Se–Th 83 to 180°). Through its 3 Se and 1 S, Th2 shares edges with 5 Th, and corners with 10 Th (Th–S/Se–Th 79 to 180°). That count leaves out Co.", "The formation energy is relative to ferromagnetic fcc Co (lower in r²SCAN+rVV10 than its usual form), fcc Th, trigonal Se and orthorhombic S₈.", "No lower state came from starting with parallel or opposed spins."], "on_the_method": {"known_error": "On compounds with a large volume per atom in our tests, it missed measured formation enthalpies by 0.06 eV per atom and volumes by 1.7% on average. Its competing phases and elements may have used any of our builds. Put on one zero, their energies agreed within 0.13 meV per atom in nine of ten, but about one magnetic run in fifty ended in another state."}}, "run_times": {"relaxation_and_ground_state": ["The learned potential PET-OMat, first guess at the structure, which DFT may not use (8 atoms): 8 s on 4 vCPUs (AMD EPYC).", "Our DFT code, r²SCAN+rVV10 single point, 4 runs (8 atoms): from 23 s (240 k-points, light settings) to 29 s (50 k-points, spin-polarised) on 4 vCPUs (Intel Xeon), summing to 1.7 min.", "Our DFT code, r²SCAN+rVV10 single point, 20 runs: from 9 s (8 atoms, 240 k-points, spin-polarised, light settings) to 48 s (16 atoms, 120 k-points, spin-polarised, light settings) on 16 vCPUs, summing to 9.6 min.", "Our DFT code, r²SCAN+rVV10 relaxation, 3 runs: from 26 s (8 atoms, 200 k-points, 5 steps) to 1.7 min (16 atoms, 90 k-points, spin-polarised, 7 steps) on 16 vCPUs (Intel Xeon), summing to 3.7 min.", "Our DFT code, r²SCAN+rVV10 single point with band energies (8 atoms, 240 k-points, bands at 327 k-points): 26 s on 16 vCPUs (Intel Xeon).", "Our DFT code, r²SCAN+rVV10 single point with density of states (8 atoms, 96 k-points, 768-point k-mesh for the density of states): 12 s on 16 vCPUs (Intel Xeon).", "Our DFT code, r²SCAN+rVV10+SOC single point with density of states (8 atoms, 96 k-points, 768-point k-mesh for the density of states): 56 s on 16 vCPUs (Intel Xeon).", "Together these used 4.1 vCPU-hours."]}}